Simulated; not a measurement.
{"step": "AlH2(Cp)* → AlH(Cp)* + H*", "abbreviations": {"Cp": "cyclopentadienyl, C5H5"}, "face": "RuAl(110)", "about": "Part of a network of reactions for the thermal atomic layer deposition of RuAl on itself. The slab was cut from the crystal at rev-vdW-DF2's lattice (a = 2.993 Å), and is 6.3 Å thick, with its lowest 50% of atoms held and Al and Ru outermost. In rev-vdW-DF2 its surface energy is 42% above that of the lowest face that was tried, (100), at chemical potentials midway between those of the film's equilibria with its two neighbouring solids. In rev-vdW-DF2's tests of this slab with Cl, CO and an adatom, a finer k-mesh than the energies' moved an energy of adsorption by up to 0.007 eV (0.4%), a wider cell (where the site was the same) by 0.01 eV (0.6%), and more held layers by 0.05 eV (2.7%), where the percentages are of those energies' mean size. The clean slab has no moment in rev-vdW-DF2, but r²SCAN+rVV10 has a magnetic state that is 1 meV an atom lower, which isn't used.", "method": "Plane-wave PAW DFT in our DFT code. rev-vdW-DF2 made the structures and vibrations, from starts that learned potentials proposed, and r²SCAN+rVV10, optB88-vdW and RPBE are single points on those structures. optB88-vdW is close kin to rev-vdW-DF2, so their agreement shows little, and RPBE has no dispersion, so it binds large fragments too weakly. A star marks what is adsorbed. Each fragment is alone in its cell on a clean face, where a film that grows is crowded and rough. Energies are electronic, with no zero-point energy unless they say so. The slab is Al32Ru32, with its lowest 32 atoms held, in a cell of 1.01 nm² by 25 Å, with a dipole correction. Its k-mesh is 2×2 shifted for structures and 3×3 for energies, which are extrapolated from a Gaussian smearing of 0.2 eV. Each energy had a search for lower electronic states. rev-vdW-DF2's also tested for a magnet, and the other methods have spin only where it found one. Wavenumbers are with the slab held still, so by the reduced mass the stretch of a bond to one of its atoms is too low, by up to about half where that atom is much the lighter. Reactants and products are each at their lowest found, and apart, from runs that aren't among those timed here. Free molecules and solids were relaxed in rev-vdW-DF2 too, in cells and meshes of their own, and each method has one cutoff for them and the slab. Atoms count as bonded within 1.22 times the sum of their covalent radii plus 0.1 Å, and hollows of different stacking aren't told apart.", "search": "The learned potential PET-MAD began 18 scans and 40 guesses with the bonds half made, and refined the lowest, which it also tried at 24 other places. Another learned potential climbed from 32 copies of the lowest tops. DFT tried 1 of the lowest paths, and a lower one may exist. Moves between sites and conformers are taken to be faster than the step. One calculator jumped between all these structures, which is the likely cause of any warning on its trajectory's energy.", "known_errors": ["Against 15 barriers of small molecules on Ru, Rh, Ir and NiAl, derived from measurements (three are those of functionals that match molecular beams, one of them RPBE), the mean absolute error was 0.41 eV (46% of the mean size) in rev-vdW-DF2, 0.50 (55%) in r²SCAN+rVV10, 0.35 (39%) in optB88-vdW and 0.16 (18%) in RPBE. On average rev-vdW-DF2 put the 7 from the gas 0.56 eV (77%) too low, the 5 splittings on the surface 0.29 eV (31%) too low and the 3 recombinations 0.28 eV (22%) too high. In rev-vdW-DF2, 29 differences between them of over 0.2 eV (0.87 on average) were 58% off, and 86% had the right sign. So rev-vdW-DF2 missed our pass mark (0.2 eV and 25%, with differences under 50% off and 85% right in sign). RPBE met it. Trends between faces are barely tested. No measured case had a halogen, a precursor or a large ligand, or was on Mo or a silicide.", "In all 26 whole reactions that were checked against tabulated enthalpies (of metal halides, carbonyls and RuO₄), all four methods put the way from the gaseous precursor to the film too far uphill, by a mean 1.6 to 1.9 eV a molecule (47% to 57% of the mean size). Their spread doesn't show this error, and how it's shared among the steps is unknown.", "A random 162 steps were searched again on PET-MAD alone, about three times as hard and from another seed. In rev-vdW-DF2 its top was over 0.1 eV lower (about 14% of a typical barrier) in 24, and that much higher in 11. Only 10 of the lower ones were converged saddles that lead to the products, and those were at most 0.5 eV lower.", "As a test of the program alone, VASP made r²SCAN+rVV10 single points on the same structures for 1099 steps of smaller fragments without spin. Its barriers differed from our DFT code's by a mean 0.004 eV (0.6% of their mean size), and by at most 0.03."], "outcome": "The top is a saddle that was converged on DFT's forces, with a negative curvature along its mode. DFT relaxations from its two sides gave the structures before and after it. Those could stop at 0.05 eV/Å, so either may be a shelf and no true minimum.", "top_above_the_reactants_eV": {"rev-vdW-DF2": 0.03, "r²SCAN+rVV10": 0.03, "optB88-vdW": 0.04, "RPBE": 0.04, "range": "0.01 eV, of values near zero (0.01 eV without RPBE)"}, "top_above_the_free_molecule_eV": {"rev-vdW-DF2": -4.29, "r²SCAN+rVV10": -4.74, "optB88-vdW": -3.98, "RPBE": -2.69, "range": "2.05 eV, 52% of their mean size (0.76 eV without RPBE)", "signs": "agree"}, "reaction_energy_eV": {"rev-vdW-DF2": 0.07, "r²SCAN+rVV10": 0.08, "optB88-vdW": 0.1, "RPBE": 0.1, "range": "0.03 eV, of values near zero (0.03 eV without RPBE)", "signs": "agree"}, "rates": {"about": "By transition-state theory, at kT/h over the highest in free energy of the top and the two sides, with no tunnelling, diffusion or count of equivalent paths. Where two fragments meet, a constant is per site, and is to be multiplied by both coverages. The adsorbate's atoms vibrate harmonically on a rigid slab, with imaginary modes and those under 50 cm⁻¹ raised to that, which understates the entropy of what is loosely bound.", "°C": [200, 300, 400], "forward": {"rev-vdW-DF2_zero_point_change_to_the_top_eV": -0.02, "rev-vdW-DF2_prefactor_over_the_top_at_300_°C_per_s": "4.5e+12", "log10_rate_constant_per_s": {"rev-vdW-DF2": [12.0, 12.2, 12.4], "r²SCAN+rVV10": [12.0, 12.2, 12.3], "optB88-vdW": [11.8, 12.0, 12.2], "RPBE": [11.7, 12.0, 12.2], "range": [0.3, 0.2, 0.2], "range_without_RPBE": [0.2, 0.2, 0.2]}}, "backward": "In every method its free energy only falls, so it's at the theory's ceiling of kT/h, about 1e13 per s.", "from_the_gas": {"about": "Of an ideal gas that is trapped at every collision, and then either leaves or takes this step, on 15 sites a nm².", "collisions_per_site_and_s_at_10_Pa": [8300.0, 7600.0, 7000.0], "log10_chance_per_collision": {"rev-vdW-DF2": [0.0, 0.0, 0.0], "r²SCAN+rVV10": [0.0, 0.0, 0.0], "optB88-vdW": [0.0, 0.0, 0.0], "RPBE": [0.0, 0.0, 0.0], "range": [0.0, 0.0, 0.0], "range_without_RPBE": [0.0, 0.0, 0.0]}}}, "in_rev-vdW-DF2": {"apart": {"AlH2(Cp)*": "Al to 1 Al and 2 Ru; C to 1 Ru (×4); H to 1 Ru (×2)", "AlH(Cp)*": "Al to 1 Al and 2 Ru; C to 1 Ru (×4); H to 1 Ru", "H*": "H to 2 Ru"}, "along_the_path": {"before": {"eV_against_the_top_on_the_structures_mesh": -0.02, "parting_Al1–H12_Å": 1.96, "bonded": "Al to 1 Al and 2 Ru; C to 1 Ru (×4); H to 1 Ru (×2)"}, "top": {"eV_against_the_top_on_the_structures_mesh": 0.0, "parting_Al1–H12_Å": 2.44, "bonded": "Al to 1 Al and 2 Ru; C to 1 Ru (×4); H to 1 Ru (×2)"}, "after": {"eV_against_the_top_on_the_structures_mesh": -0.08, "parting_Al1–H12_Å": 3.03, "bonded": "Al to 1 Al and 2 Ru; C to 1 Ru (×4); H to 2 Ru; H to 1 Ru"}}, "at_the_top": {"bonds_to_the_slab_Å": {"Al1–Ru(s)": [2.42, 2.46], "Al1–Al(s)": [2.58], "C2–Ru(s)": [2.32], "C4–Ru(s)": [2.23], "C6–Ru(s)": [2.23], "C8–Ru(s)": [2.33], "H12–Ru(s)": [1.68], "H13–Ru(s)": [1.7]}, "own_bonds_Å": {"C2–C4": 1.43, "C4–C6": 1.48, "C6–C8": 1.43, "Al1–C10": 2.04, "C2–C10": 1.53, "C8–C10": 1.53, "Al1–H13": 1.92}, "bader_charge_e": -0.07, "bader_charges_e": {"Al1": 1.73, "C2": -0.14, "C4": -0.14, "C6": -0.14, "C8": -0.14, "C10": -0.6}, "work_function_eV": {"clean": 4.91, "with_it": 4.11}, "d_band_centre_of_the_bonded_atoms_when_clean_eV": -0.83, "largest_move_of_a_slab_atom_Å": 0.2, "wavenumbers_cm-1": "260i 130 132 172 214 242 268 305 313 334 391 506 556 578 720 729 767 774 782 852 887 898 945 955 1001 1028 1039 1130 1215 1288 1301 1348 1623 1663 2834 3053 3061 3072 3078", "structure_Å": "Al1 0.00 0.00 1.84; C2 1.60 -2.58 2.29; H3 0.85 -3.24 2.72; C4 2.97 -2.97 2.19; H5 3.35 -3.91 2.59; C6 3.81 -1.75 2.20; H7 4.83 -1.77 2.60; C8 2.95 -0.61 2.30; H9 3.31 0.33 2.73; C10 1.54 -1.09 2.64; H11 1.45 -1.03 3.75; H12 -1.32 -2.00 1.35; H13 0.89 1.69 1.70; Al(s) 1.31 -0.88 -0.19; Ru(s) 0.42 1.65 0.07; Ru(s) -1.39 -0.91 0.07; Ru(s) 2.15 -3.29 0.15; Ru(s) 3.84 -0.85 0.15"}}, "notes": ["No barrier was sought between the gas and its adsorbed state.", "In rev-vdW-DF2, r²SCAN+rVV10, optB88-vdW, RPBE the top lies below the reactants or the products, so the barrier is only the rise to the higher of those."], "notes_on_the_results": {"doubts": ["AlH2(Cp)* has a ring that lies on the slab, and holds its Al by only one carbon, so it's well on the way to splitting.", "AlH(Cp)* has a ring that lies on the slab, and holds its Al by only one carbon, so it's well on the way to splitting."]}, "run_times": ["a search for a fragment's poses with the learned potential PET-MAD (77 atoms): 571 s on 16 vCPUs (AMD EPYC).", "a search for a step's saddles with the learned potential PET-MAD (77 atoms): 448 s on 16 vCPUs (AMD EPYC).", "rev-vdW-DF2 search for a saddle and its ends in our DFT code, with the learned potential PET-MAD choosing the steps (77 atoms): 379 s on 16 vCPUs (Intel Xeon).", "rev-vdW-DF2 relaxation of a slab in our DFT code (64 atoms): 22 s on 16 vCPUs (AMD EPYC).", "rev-vdW-DF2 single point on a slab in our DFT code, with a search for lower electronic states, 3 runs (64 to 77 atoms): 15 to 752 s each on 16 vCPUs (AMD EPYC, Intel Xeon).", "r²SCAN+rVV10 single point on a slab in our DFT code, with a search for lower electronic states, 2 runs (64 to 77 atoms): 202 to 331 s each on 16 vCPUs (Intel Xeon).", "optB88-vdW single point on a slab in our DFT code, with a search for lower electronic states, 2 runs (64 to 77 atoms): 29 to 81 s each on 16 vCPUs (AMD EPYC, Intel Xeon).", "RPBE single point on a slab in our DFT code, with a search for lower electronic states, 2 runs (64 to 77 atoms): 24 to 67 s each on 16 vCPUs (AMD EPYC, Intel Xeon).", "searches for saddles and their ends with a learned potential, and not DFT (77 atoms): 24 s on one shared H100.", "rev-vdW-DF2 force constants of an adsorbate by finite differences in our DFT code, 3 runs (77 atoms): 333 to 984 s each on 16 vCPUs (AMD EPYC, Intel Xeon)."]}